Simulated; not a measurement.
{"formula": "Li3BO3", "space_group": "P2_1/c", "property": "point defect", "of": {"defect": "Ce on Li's site", "site": ["Li", "4e", 0.0087, 0.2324, 0.4826]}, "method": {"name": "r²SCAN supercell at one k-point, searched from several starting structures in PBEsol, corrected for its size, and set against HSE06's band edges", "program": "VASP 6.6.1, with our DFT code for the band edges and the permittivity, and pydefect 0.10.1 for the correction", "known_error": "Levels of a 4f shell weren't checked against measurement, but in r²SCAN Eu's lay 1.1 and 2.9 eV nearer the valence band, in two crystals, than an empirical model of spectra puts them; formation energies were 0.5 eV off for Schottky and Frenkel pairs, nearly all in halides, and a like calculation of neutral oxygen vacancies was 0.8 eV off."}, "notes": ["Where Ce has a partly filled d or f shell, its levels are less sure, since r²SCAN misplaces such a shell. Spin–orbit coupling is left out, though it is strong in the f shell of Ce.", "The remaining notes are on the crystal's structure and ground state.", "The gap in r²SCAN is typically 20 to 30% too narrow, by our tests."], "caution": "Some of these results are doubtful; see the notes after them.", "values": {"host_band_gap_eV": 7.27, "stable_charges": [3, 2, 1, 0, -2], "further_charges_may_be_stable": true, "transition_levels": [{"charges": "+3/+2", "above_valence_band_eV": 1.13, "below_conduction_band_eV": 6.14}, {"charges": "+2/+1", "above_valence_band_eV": 4.64, "below_conduction_band_eV": 2.63}, {"charges": "+1/0", "above_valence_band_eV": 5.19, "below_conduction_band_eV": 2.08}, {"charges": "0/-2", "above_valence_band_eV": 6.33, "below_conduction_band_eV": 0.94}], "formation_energy_with_fermi_level_at_valence_band_top_eV": {"+3": -6.17, "+2": -5.04, "+1": -0.4, "0": 4.79, "-1": 11.21, "-2": 17.45, "-3": 24.93}, "formation_energy_with_fermi_level_in_mid_gap_eV": 2.23, "growth_for_these_energies": {"favours_the_defect": "most", "chemical_potentials_from_elements_at_0_K_eV": {"Ce": -1.56, "Li": -0.45}, "in_equilibrium_with": ["solid CeB₄ from the Materials Project", "solid Ce₂O₃ from the Materials Project", "solid Li₂O from the Materials Project"]}, "unpaired_electrons": {"+3": 0, "+2": 1, "+1": 2, "0": 1, "-2": 1}, "capture_of_a_carrier": {"charge_before": 1, "captures": "hole", "zero_phonon_line_eV": 4.64, "relaxation_energy_eV": 1.35, "mean_phonon_energy_meV": 94, "huang_rhys_factor": 14.4, "classical_barrier_to_nonradiative_capture_eV": 1.99, "emission_peak_if_radiative_eV": 3.28, "emission_width_at_300_K_eV": 0.86}}, "structure": {"cell": {"a": 3.24, "b": 9.143, "c": 8.272, "beta": 101}, "sites": [["Li", "4e", 0.0087, 0.2324, 0.4826], ["Li", "4e", 0.2239, 0.0231, 0.8879], ["Li", "4e", 0.4076, 0.5729, 0.8671], ["B", "4e", 0.302, 0.1861, 0.2458], ["O", "4e", 0.1363, 0.1736, 0.7215], ["O", "4e", 0.2725, 0.0935, 0.1118], ["O", "4e", 0.4728, 0.1375, 0.4015]], "relaxed_in": "r²SCAN", "starting_structure": "a measured one from the Crystallography Open Database"}, "ground_state": {"method": "r²SCAN", "program": "our DFT code", "energy_above_hull_meV_per_atom": 0, "magnetic_order": "none"}, "notes_on_the_results": {"notes": ["Charges from +3 to −3 were calculated, in a supercell of 112 atoms whose images lie 9.5 Å apart. There, at one mean-value k-point, away from Γ, VASP relaxed 33 defect structures with PBEsol, and then, with r²SCAN, the best at each charge that the defect held. A relaxation stops, often at its first step in the second functional, once it is predicted to gain under 4 meV more in the first or 8 meV in the second, and that gain is counted. One that runs out of steps may have up to 50 meV left. The size correction (after Kumagai and Oba) uses a static permittivity of 5.3 to 8.5 by axis. Of three sites it is on the one that is lowest at a charge of +3, by 0.65 and 0.68 eV in PBEsol. Its other charges were started only there, and on another site its levels may differ.", "Aligned by the mean electrostatic potential, HSE06's valence-band top lies 0.88 eV below r²SCAN's, and its conduction-band bottom 0.26 eV above r²SCAN's, whose gap is 6.13 eV with the supercell's settings. Unless it is said below, a deep level stays put while those edges move, so its depth changes by that edge's shift.", "The level (0/−2) takes more than one electron at once, but there the charge −1 lies 0.08 eV higher, so near that a negative U isn't shown.", "At a charge of +3, it has 8 O at 2.18 to 2.65 Å, where Li had 5 O at 1.94 to 2.43 Å and 1 B at 2.33 Å (of which 1 B is now 2.70 Å away), and lies 0.8 Å off the site, and one Li atom has moved 1.1 Å away from the defect's site. At a charge of +2, with one unpaired electron and 97% of the atoms' spin on one Ce, it has 8 O at 2.26 to 2.69 Å, 3 B at 2.74 Å and 1 Li at 2.74 Å, where Li had 5 O at 1.94 to 2.43 Å and 3 B at 2.33 to 2.75 Å, and lies 0.7 Å off the site, and one Li atom has moved 1.1 Å away from the defect's site. At a charge of +1, with two unpaired electrons and 83% of the atoms' spin on one Ce, it has 8 O at 2.34 to 2.72 Å, 3 B at 2.58 to 2.79 Å and 2 Li at 2.77 to 2.81 Å, where Li had 5 O at 1.94 to 2.43 Å and 3 B at 2.33 to 2.75 Å, and lies 0.7 Å off the site, and one Li atom has moved 1.0 Å away from the defect's site. At a charge of 0, with one unpaired electron and 96% of the atoms' spin on one Ce, it has 8 O at 2.31 to 2.76 Å, 3 B at 2.43 to 2.79 Å and 2 Li at 2.73 to 2.80 Å, where Li had 5 O at 1.94 to 2.43 Å and 2 B at 2.33 to 2.37 Å, and lies 0.7 Å off the site, and one Li atom has moved 0.9 Å away from the defect's site. At a charge of −2, with one unpaired electron and 96% of the atoms' spin on one Ce, it has 6 O at 2.34 to 2.70 Å, 3 B at 2.54 to 2.58 Å and 2 Li at 2.77 to 2.84 Å, where Li had 5 O at 1.94 to 2.43 Å, 3 B at 2.33 to 2.75 Å and 2 Li at 2.51 to 3.01 Å, and lies 0.4 Å off the site, and one O atom has moved 1.4 Å off its site.", "At a charge of −3 it or the atoms near it can rearrange, but the best such structure that was found misses being stable by 0.21 eV where it comes nearest: it has 4 O at 2.08 to 2.46 Å, where Li had 4 O at 1.94 to 2.01 Å and 1 B at 2.33 Å (of which 1 B is now 2.54 Å away), and lies 0.5 Å off the site, and one O atom has moved 1.7 Å off its site.", "At a charge of +1 the defect can capture a hole from the valence-band top, which frees 4.64 eV. The atoms then move, by 1.8 amu^½ Å in mass-weighted distance, and give 1.35 eV to phonons, so the emission peaks at 3.28 eV. Of that relaxation, 0.45 eV is the correction for the cell's size, mostly for the ions' polarisation beyond it. The motion and its forces are only those within the cell. By the forces that set off that motion, the phonons' mean energy is 94 meV, and so the Huang–Rhys factor is 14. That makes the band 0.84 eV wide at half its height in the cold, and 0.86 eV at 300 K. The two states' parabolas cross 2.0 eV up, which is the classical barrier to capture without light. Any error in HSE06's gap passes into these energies. Stiff modes rule the phonons' mean energy, so the Huang–Rhys factor is a lower bound. This isn't the light of a transition within Ce's own d or f shells, which wasn't calculated. The hole is taken from its band's edge, though by this method it first traps itself in this crystal, by 0.97 eV, which would lower the zero-phonon line by as much. In our tests in GaN, this method's emission peaks were 0.15 to 0.9 eV too low.", "O₂ is taken as no richer than at 1000 K and 1 bar, and all else is at 0 K. With the Fermi level less than 2.52 eV above the valence-band top its energy is below zero, so it would form until it had pushed the Fermi level back.", "The size correction reaches 3.5 eV, so the energy at a charge of +3, +2 and −3 is less sure. By this method, the last electron at a charge of −2 is bound hardly more deeply, if at all, than one that traps itself in the perfect crystal, which gains 1.02 eV with its self-interaction avoided. So it may belong or pass to the host, and that charge may not be stable. Each charge's spin was chosen at a k-point that splits degenerate levels, and in PBEsol unless another came close there, so a higher one may be the true one. Only the nearest neighbours are listed, so longer bonds may be left out. HSE06 often makes so wide a gap too narrow, by a few tenths of an eV or, in the widest, by over 2 eV, so levels may lie further from one edge or both than is given, and one just inside the true gap may be missed. The edges' error also passes into the formation energies of charged states, and of those with a shallow or localised carrier."]}, "run_times": {"this_property": ["Our DFT code, r²SCAN single point (28 atoms, 48 k-points): 10 s on 4 vCPUs (AMD EPYC).", "Our DFT code, HSE06 single point (28 atoms, 20 k-points): 38 s on 16 vCPUs (AMD EPYC).", "Our DFT code, r²SCAN single point with band energies (28 atoms, 108 k-points, bands at 4 k-points): 7 s on 16 vCPUs (AMD EPYC).", "Our DFT code, r²SCAN DFPT Γ-point phonons, permittivity and Born charges with their ground state (28 atoms, 48 k-points, further k-points of its own for the field's response): 37 s on 16 vCPUs (AMD EPYC).", "pydefect, finite-size charge corrections, 39 runs: 2 to 3 s each on 4 vCPUs, summing to 93 s.", "Its runs, timed or not, include those on the perfect crystal, and any on an element, but not those behind its hull of competing phases."]}}